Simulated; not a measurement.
{"material": "amorphous Tm₀.₉Mg₀.₁O₁.₄₅ on 4H-SiC", "family": "amorphous insulators on GaN and silicon carbide", "design": {"channel": "4H-SiC", "host": "Tm", "guest": "Mg", "share": 0.1, "nitrogen": 0}, "what": "one cell of amorphous Tm₀.₉Mg₀.₁O₁.₄₅", "formula": "Mg4Tm36O58", "method": "Quenched from the melt with the learned potential PET-MAD, which also gave the vibrations, and relaxed with its cell in r²SCAN (our DFT code). The gap with vibrations is from one snapshot, so its difference from the gap at rest is noisy. A gap is at Γ. It passes over one filled level for every 20 anions, and up to as many empty ones that are spread over fewer than ten atoms. The optical permittivity is from r²SCAN in VASP.", "check_against_measurements": {"summary": "Barriers for holes were compared with 18 photoemission values from three groups, mostly of simple oxides on GaN. A change of insulator within one group's values was 0.63 eV off, against 1.03 eV for predicting no change, but among the metal oxides alone it was hardly better than predicting no change. Barriers for electrons failed the same check (1.6 eV off, no better than no change), and oxynitrides, the interface's own dipole and the other properties are unchecked.", "properties": {"barrier for holes": {"bar": "missed, with an error in a change of 0.63 eV, where 0.5 was allowed and predicting no change gives 1.03", "least_change_taken_as_resolved": "0.65 eV"}}, "failed": {"barrier for electrons": "an error in a change of 1.63 eV, against a bar of 0.50 and 1.60 for predicting no change"}}, "known_limit": "Against 12 measured cases on GaN and SiC, ten of this method's conduction edges were within about 0.8 eV, as often high as low. MgO's was about 3 eV too low, and that of an oxide of Al and Ti 1.5 eV too high. So a change in the barrier for electrons between insulators was no better than predicting none. Where our DFT code holds a lanthanide's 4f shell in the core, it uses pslibrary's PAW files with an added f projector. That projector was set by agreement with VASP, so a repeat in VASP isn't wholly independent.", "caveats": ["The learned potential treated Tm as Lu. DFT has Tm with its 4f shell in the core, so the edges leave out any 4f levels.", "By our own rule, a cell is partly crystallised if its cations' strongest Bragg peak is over half a perfect crystal's. Glassy ones have 0.15 to 0.4 of it, and some lie between.", "The hybrid's gaps of these glasses can miss those of real films by about 2 eV either way. Silica's is 9.9 eV against a measured 8.9 (Afanas'ev and Stesmans, 2000), and MgO's barriers on GaN are 2.3 eV for holes and 0.1 for electrons, against a measured 1.2 and 2.8 (Supardan and colleagues, 2019)."], "quench_ps": 14.7, "partly_crystallised": false, "density_g_cm3": 8.555, "optical_permittivity_zz": 3.673, "gap_ev": {"r2scan": 4.095, "hse06": 5.101, "dielectric_dependent_pbe0": 6.036, "dielectric_dependent_pbe0_with_vibrations": 5.732}, "cations": {"Mg": {"anions_around": 4.25, "median_bond_angstrom": 1.996}, "Tm": {"anions_around": 6.083, "median_bond_angstrom": 2.227}}, "largest_force_left_ev_angstrom": 0.012, "structure_from_learned_potential": {"lattice_angstrom": [[11.104, 0.0, 0.0], [0.0, 11.104, 0.0], [0.0, 0.0, 11.104]], "sites_fractional": [["O", 0.6616, 0.3588, 0.9352], ["O", 0.2042, 0.9353, 0.7288], ["O", 0.4615, 0.1891, 0.7699], ["O", 0.7112, 0.0938, 0.6934], ["Tm", 0.5123, 0.7673, 0.9382], ["Tm", 0.6191, 0.5118, 0.8049], ["O", 0.6322, 0.1907, 0.2468], ["Tm", 0.149, 0.9988, 0.4618], ["Tm", 0.3905, 0.7801, 0.6116], ["O", 0.9052, 0.094, 0.1324], ["O", 0.5955, 0.4345, 0.1739], ["Tm", 0.4494, 0.1334, 0.3232], ["O", 0.2496, 0.0828, 0.2876], ["O", 0.526, 0.7413, 0.1508], ["O", 0.5691, 0.4382, 0.4649], ["Mg", 0.3387, 0.5897, 0.7931], ["Tm", 0.6241, 0.9994, 0.5287], ["O", 0.4859, 0.1507, 0.5156], ["Tm", 0.9769, 0.2697, 0.1083], ["Tm", 0.5713, 0.0288, 0.8242], ["O", 0.0445, 0.8835, 0.335], ["O", 0.1036, 0.6661, 0.8896], ["Tm", 0.845, 0.4334, 0.5889], ["O", 0.1341, 0.9207, 0.022], ["Tm", 0.3344, 0.081, 0.6684], ["Tm", 0.0703, 0.0213, 0.1993], ["Tm", 0.0921, 0.7739, 0.7383], ["O", 0.2786, 0.8491, 0.457], ["Mg", 0.8633, 0.9875, 0.7059], ["O", 0.8422, 0.6153, 0.1588], ["O", 0.0317, 0.1394, 0.3596], ["Tm", 0.1702, 0.7301, 0.3244], ["Tm", 0.8159, 0.9762, 0.9799], ["Mg", 0.7543, 0.0603, 0.2412], ["Tm", 0.1052, 0.044, 0.8735], ["Tm", 0.7642, 0.4838, 0.0441], ["Tm", 0.574, 0.255, 0.0695], ["O", 0.9324, 0.2714, 0.6861], ["Tm", 0.7129, 0.7441, 0.1882], ["O", 0.4188, 0.1495, 0.1201], ["O", 0.6819, 0.116, 0.9621], ["Tm", 0.9067, 0.1693, 0.5032], ["Tm", 0.2727, 0.2818, 0.1406], ["Tm", 0.7972, 0.2444, 0.8315], ["Tm", 0.8747, 0.8659, 0.4455], ["O", 0.9819, 0.9901, 0.5692], ["O", 0.8056, 0.5124, 0.4117], ["O", 0.7661, 0.858, 0.608], ["O", 0.3821, 0.3774, 0.0168], ["O", 0.169, 0.4266, 0.7642], ["O", 0.4819, 0.9457, 0.6595], ["O", 0.4287, 0.9441, 0.9372], ["O", 0.4479, 0.4413, 0.7394], ["O", 0.1089, 0.3622, 0.2195], ["O", 0.7524, 0.2786, 0.4917], ["Tm", 0.4335, 0.7991, 0.3101], ["Tm", 0.3161, 0.9955, 0.0785], ["O", 0.0559, 0.6247, 0.4275], ["O", 0.934, 0.8593, 0.8129], ["Tm", 0.9632, 0.5258, 0.2787], ["O", 0.5254, 0.9584, 0.3596], ["O", 0.7077, 0.3664, 0.7101], ["O", 0.2129, 0.18, 0.7936], ["O", 0.4875, 0.6899, 0.7621], ["Tm", 0.128, 0.5306, 0.5771], ["Tm", 0.5643, 0.2995, 0.6095], ["O", 0.2018, 0.1639, 0.5511], ["O", 0.092, 0.6414, 0.1772], ["O", 0.2852, 0.8426, 0.1889], ["O", 0.729, 0.7623, 0.3725], ["O", 0.3582, 0.317, 0.3081], ["O", 0.3426, 0.61, 0.2647], ["O", 0.6049, 0.5988, 0.9823], ["O", 0.2423, 0.6675, 0.6636], ["O", 0.4737, 0.6811, 0.4684], ["O", 0.9747, 0.6051, 0.6821], ["Tm", 0.1698, 0.2859, 0.3982], ["Tm", 0.3987, 0.4869, 0.3985], ["O", 0.2639, 0.4254, 0.504], ["O", 0.9221, 0.3613, 0.9536], ["O", 0.7179, 0.5942, 0.6516], ["O", 0.7623, 0.9128, 0.1477], ["Tm", 0.0024, 0.5118, 0.8524], ["O", 0.7881, 0.0307, 0.4128], ["Tm", 0.3353, 0.3248, 0.8361], ["Tm", 0.6997, 0.3637, 0.3265], ["Tm", 0.7918, 0.7351, 0.7647], ["Mg", 0.1095, 0.274, 0.6778], ["O", 0.3482, 0.6485, 0.9675], ["O", 0.6819, 0.8632, 0.8775], ["O", 0.8486, 0.3712, 0.2004], ["O", 0.9229, 0.0893, 0.8581], ["Tm", 0.6584, 0.6233, 0.481], ["O", 0.8191, 0.5759, 0.8772], ["O", 0.0237, 0.3677, 0.5016], ["Tm", 0.1871, 0.7284, 0.0449], ["Tm", 0.4547, 0.5527, 0.1047], ["O", 0.1523, 0.1536, 0.0536]]}, "structure_after_r2scan": {"lattice_angstrom": [[11.015, 0.479, 0.127], [0.479, 11.173, -0.453], [0.127, -0.453, 11.25]], "sites_fractional": [["O", 0.6626, 0.3626, 0.9444], ["O", 0.2147, 0.9515, 0.6928], ["O", 0.473, 0.1913, 0.7611], ["O", 0.7357, 0.0884, 0.6941], ["Tm", 0.5152, 0.7763, 0.9297], ["Tm", 0.6267, 0.5111, 0.8005], ["O", 0.6332, 0.1899, 0.2456], ["Tm", 0.1364, 0.9834, 0.515], ["Tm", 0.376, 0.7836, 0.61], ["O", 0.9196, 0.0792, 0.1561], ["O", 0.5586, 0.4385, 0.2047], ["Tm", 0.4513, 0.1417, 0.3168], ["O", 0.2422, 0.1123, 0.2634], ["O", 0.5046, 0.7684, 0.1305], ["O", 0.5621, 0.4426, 0.4717], ["Mg", 0.3545, 0.5916, 0.7815], ["Tm", 0.6133, 0.9515, 0.4893], ["O", 0.4999, 0.1401, 0.5076], ["Tm", 0.9751, 0.2456, 0.0881], ["Tm", 0.5779, 0.0239, 0.8155], ["O", 0.0469, 0.8755, 0.3583], ["O", 0.0835, 0.6653, 0.9364], ["Tm", 0.8472, 0.4133, 0.5815], ["O", 0.1704, 0.9039, 0.9562], ["Tm", 0.3551, 0.0906, 0.6503], ["Tm", 0.0787, 0.0091, 0.2444], ["Tm", 0.104, 0.7866, 0.8056], ["O", 0.2738, 0.8451, 0.4547], ["Mg", 0.84, 0.9438, 0.7], ["O", 0.8256, 0.6169, 0.1699], ["O", 0.0259, 0.1221, 0.4062], ["Tm", 0.163, 0.7026, 0.3503], ["Tm", 0.8282, 0.9806, 0.9846], ["Mg", 0.765, 0.0551, 0.2515], ["Tm", 0.1231, 0.0667, 0.8615], ["Tm", 0.778, 0.4853, 0.0354], ["Tm", 0.574, 0.2552, 0.0715], ["O", 0.941, 0.2508, 0.6801], ["Tm", 0.6922, 0.7627, 0.1887], ["O", 0.4247, 0.1522, 0.1186], ["O", 0.6843, 0.118, 0.9512], ["Tm", 0.8696, 0.128, 0.5339], ["Tm", 0.269, 0.2862, 0.145], ["Tm", 0.7994, 0.237, 0.8304], ["Tm", 0.8871, 0.8225, 0.448], ["O", 0.9642, 0.9536, 0.584], ["O", 0.8041, 0.5015, 0.4131], ["O", 0.76, 0.8166, 0.6038], ["O", 0.3823, 0.3755, 0.0214], ["O", 0.1779, 0.4371, 0.7497], ["O", 0.4899, 0.9354, 0.6441], ["O", 0.4342, 0.9574, 0.9217], ["O", 0.4546, 0.4361, 0.7382], ["O", 0.0848, 0.3423, 0.2258], ["O", 0.755, 0.2742, 0.4817], ["Tm", 0.4046, 0.8081, 0.2998], ["Tm", 0.3107, 0.0021, 0.0688], ["O", 0.0055, 0.6489, 0.4408], ["O", 0.9228, 0.8742, 0.8295], ["Tm", 0.9527, 0.52, 0.2745], ["O", 0.5109, 0.9552, 0.3304], ["O", 0.7112, 0.3529, 0.7066], ["O", 0.222, 0.1959, 0.7815], ["O", 0.497, 0.6851, 0.7521], ["Tm", 0.1226, 0.5564, 0.5866], ["Tm", 0.5684, 0.2993, 0.5994], ["O", 0.2173, 0.1631, 0.5406], ["O", 0.0921, 0.6225, 0.1947], ["O", 0.2433, 0.8693, 0.1897], ["O", 0.7106, 0.773, 0.3764], ["O", 0.3374, 0.3235, 0.3268], ["O", 0.3411, 0.6272, 0.2305], ["O", 0.6144, 0.6059, 0.9827], ["O", 0.2403, 0.6835, 0.6899], ["O", 0.4808, 0.698, 0.4496], ["O", 0.9901, 0.6403, 0.7159], ["Tm", 0.1517, 0.2631, 0.3934], ["Tm", 0.4126, 0.4998, 0.3652], ["O", 0.2531, 0.5689, 0.4542], ["O", 0.9405, 0.3721, 0.9555], ["O", 0.7329, 0.5749, 0.653], ["O", 0.7598, 0.9139, 0.1396], ["Tm", 0.0154, 0.5132, 0.86], ["O", 0.7801, 0.0043, 0.4149], ["Tm", 0.3411, 0.3315, 0.8357], ["Tm", 0.6989, 0.3622, 0.3238], ["Tm", 0.8069, 0.7164, 0.7664], ["Mg", 0.1149, 0.2828, 0.6652], ["O", 0.3509, 0.6452, 0.9543], ["O", 0.6824, 0.8604, 0.872], ["O", 0.8346, 0.3668, 0.1819], ["O", 0.9399, 0.1213, 0.9168], ["Tm", 0.6638, 0.6355, 0.4938], ["O", 0.8216, 0.5615, 0.8677], ["O", 0.0505, 0.3884, 0.5277], ["Tm", 0.198, 0.7136, 0.0722], ["Tm", 0.4622, 0.5538, 0.0833], ["O", 0.1732, 0.1544, 0.0328]]}, "run_times": ["r²SCAN and HSE06 on the channel's crystal in our DFT code (8 atoms): 8 s on 16 vCPUs (Intel Xeon).", "melt, quench and vibrations of the glass with PET-MAD, 6 runs (98 atoms): 1,657 to 2,097 s each on 4 vCPUs (AMD EPYC).", "r²SCAN relaxation of the glass in our DFT code, 6 runs (98 atoms): 132 to 425 s each on 16 vCPUs (AMD EPYC, Intel Xeon).", "levels of the glass in our DFT code, once with HSE06 and twice with dielectric-dependent PBE0, 6 runs (98 atoms): 225 to 449 s each on 16 vCPUs (AMD EPYC, Intel Xeon).", "melt and quench of the insulator on the channel with PET-MAD, 10 runs (273 atoms): 746 to 1,688 s each on 16 vCPUs (AMD EPYC, Intel Xeon).", "r²SCAN relaxation of the stack in our DFT code, 10 runs (369 atoms): 211 to 372 s each on 16 vCPUs (AMD EPYC, Intel Xeon)."]}